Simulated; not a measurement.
{"formula": "La2Cu3AgSn4", "space_group": "P-4m2", "property": "orbital make-up of the electronic states", "method": {"name": "r²SCAN, with Löwdin's projections of the states", "program": "our DFT code", "known_error": "In our tests on 61 crystals, our DFT code and VASP agreed within 0.05 eV on a centre and 1 point on a share nine times in ten, but another choice of orbitals often changes a share by 10 to 60% of itself, and typically moves a centre by 0.1 eV, or by 0.3 for an early metal's d and 0.7 for a metal's p."}, "notes": ["Our DFT code projects the states on free atoms' orbitals, made orthogonal by Löwdin's method, and our own script averages over energy, so counts and shares are approximate.", "A shell's centre is the mean energy of the middle 80% of its filled states, over all its element's atoms, and its marks are the means around their 10% and 90% points. Its count includes its share of the bonds, so a formally empty shell has one too.", "Energies are from the Fermi level, and states are counted down to −12 eV, or −17 for La 5d, Sn 5s and Sn 5p. A shell may have gaps between its marks, so its centre is a mean and needn't be a level. Weight in a distant band can pull a mark far out, and the centre too.", "Densities of states are of both spins, and are converged to about 5%, except beside narrow peaks and in dips. Those at the Fermi level are averaged over about 0.1 eV, so beside a steep edge they take in its tail.", "The rest of the states lies in shells that aren't named, such as most elements' outer s, or in no orbital, as between the atoms. Most metals' empty p shells aren't projected on, so their neighbours' counts and shares take in part of that weight.", "The d shell of La is wide enough to take in part of the neighbours' states, so its weight in the filled states and at the Fermi level can be too high.", "The f shell of La is empty in the free atom, so its count is mixed in from other states, and its weight in the filled states and at the Fermi level depends much on the projection.", "These states are calculated without spin–orbit coupling, which would split Sn 5p."], "structure": {"cell": {"a": 4.545, "c": 10.755}, "sites": [["La", "2g", 0, 0.5, 0.2472], ["Cu", "1a", 0, 0, 0], ["Cu", "2g", 0, 0.5, 0.6279], ["Ag", "1b", 0.5, 0.5, 0], ["Sn", "1c", 0.5, 0.5, 0.5], ["Sn", "1d", 0, 0, 0.5], ["Sn", "2g", 0, 0.5, 0.8642]], "relaxed_in": "r²SCAN", "starting_structure": "a calculated one from the Alexandria database"}, "values": {"filled_shells": {"La 5d": {"electrons_per_atom": 2.2, "centre_eV": -2.23, "lower_mark_eV": -6.9, "upper_mark_eV": -0.4}, "La 4f": {"electrons_per_atom": 0.2, "centre_eV": -1.51, "lower_mark_eV": -4.7, "upper_mark_eV": -0.2}, "Cu 3d": {"electrons_per_atom": 9.7, "centre_eV": -3.26, "lower_mark_eV": -4.0, "upper_mark_eV": -2.3}, "Ag 4d": {"electrons_per_atom": 9.7, "centre_eV": -5.35, "lower_mark_eV": -5.9, "upper_mark_eV": -4.2}, "Sn 5s": {"electrons_per_atom": 1.4, "centre_eV": -7.56, "lower_mark_eV": -9.6, "upper_mark_eV": -2.6}, "Sn 5p": {"electrons_per_atom": 3.0, "centre_eV": -2.79, "lower_mark_eV": -6.0, "upper_mark_eV": -0.6}}, "states_at_the_fermi_level_per_eV_per_atom": 0.35, "mean_states_per_eV_per_atom_in_ranges_from_the_fermi_level": {"−1.5 to 0 eV": 0.52, "−0.3 to 0 eV": 0.42, "0 to 0.3 eV": 0.34, "0 to 1.5 eV": 0.32}, "shares_at_the_fermi_level_percent": {"Sn 5p": 43, "La 5d": 29, "Cu 3d": 9, "La 4f": 6, "Sn 5s": 4, "Ag 4d": 2, "the rest": 7}, "states_at_the_fermi_level_per_eV_per_atom_of_its_element": {"La 5d": 0.51, "La 4f": 0.099, "Cu 3d": 0.11, "Ag 4d": 0.075, "Sn 5s": 0.039, "Sn 5p": 0.37}}, "ground_state": {"method": "r²SCAN", "program": "our DFT code", "energy_above_hull_meV_per_atom": 10, "magnetic_order": "none"}, "notes_on_the_results": {"notes": ["Within 1.5 eV of the Fermi level the density of states, per eV and atom and averaged over about 0.1 eV, is highest (0.76) at the upper end of that range. Within 1.5 eV of the Fermi level it is lowest (0.20) at +0.55 eV."]}, "run_times": {"this_property": ["Our DFT code, r²SCAN single point with density of states (10 atoms, 256 k-points, 1,350-point k-mesh for the density of states): 39 s on 16 vCPUs (AMD EPYC)."]}}